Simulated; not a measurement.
{"formula": "Ba2Mg2Bi3", "space_group": "C2/m", "property": "effective masses", "method": {"name": "r²SCAN+rVV10 without spin–orbit coupling or phonons, as the bare bands' conductivity masses, averaged over each edge's carriers at 300 K", "program": "The DFT code and BoltzTraP2 26.3.1", "known_error": "In our tests on two lead chalcogenides, of whose gaps spin–orbit coupling takes much, masses without it were about four times the measured ones or more."}, "notes": ["A carrier's mass is the harmonic mean over directions.", "The distance to the next band is the least at one k-point, among the states within 0.1 eV of the edge.", "Coordinates of k are in the reciprocal axes of the conventional cell.", "The remaining notes are on the crystal's structure and ground state.", "The ground state's two gaps alone don't show whether spin–orbit coupling has inverted the bands.", "Without spin–orbit coupling, the gap in r²SCAN+rVV10 of a compound of Pb, Bi or Po can be far wider than the real one, as it is in PbTe and Bi₂Te₃.", "With spin–orbit coupling a gap in r²SCAN+rVV10 is usually too narrow, unless the bands are inverted, so it needn't be nearer the real one than the gap without."], "caution": "Some of these results are doubtful; see the notes after them.", "values": {"electron_mass_mₑ": 0.3, "electron_masses_by_direction_mₑ": {"at 20° from [101]": 0.22, "along b": 0.24, "along [10−1]": 0.73}, "electron_density_of_states_mass_mₑ": 0.43, "effective_density_of_conduction_states_at_300_K_per_cm3": 7.2e+18, "conduction_bottom_at": "near k = (0.12, 0, 0.24)", "distance_to_the_next_conduction_band_eV": 0.48, "hole_mass_mₑ": 0.42, "hole_masses_by_direction_mₑ": {"along b": 0.19, "at 5° from the normal to the ab plane": 0.67, "at 5° from a": 3.4}, "hole_density_of_states_mass_mₑ": 0.98, "effective_density_of_valence_states_at_300_K_per_cm3": 2.4e+19, "valence_top_at": "near k = (0.53, 0, 0.13)", "distance_to_the_next_valence_band_eV": 0.24}, "structure": {"cell": {"a": 18.401, "b": 4.911, "c": 13.713, "beta": 126.1}, "sites": [["Ba", "4i", 0.1052, 0, 0.4526], ["Ba", "4i", 0.2344, 0, 0.8361], ["Mg", "4i", 0.0852, 0, 0.1536], ["Mg", "4i", 0.4641, 0, 0.1851], ["Bi", "4i", 0.1131, 0, 0.9614], ["Bi", "4i", 0.3437, 0, 0.6944], ["Bi", "4i", 0.4202, 0, 0.3686]], "relaxed_in": "r²SCAN+rVV10", "starting_structure": "a calculated one from the Alexandria database"}, "ground_state": {"method": "r²SCAN+rVV10", "program": "dft", "energy_above_hull_meV_per_atom": 3, "magnetic_order": "none"}, "notes_on_the_results": {"notes": ["Spin–orbit coupling, which is left out, takes much of HSE06's gap, so the real masses may be far from these, and even several times lighter.", "Spin–orbit coupling may invert these bands, which would make these masses false."]}, "run_times": {"this_property": ["r²SCAN+rVV10 single point with band energies, 7 runs (14 atoms, 54 k-points): from 6 s (bands at 1 k-point) to 42 s (bands at 320 k-points) on 16 vCPUs (AMD EPYC), summing to 3.0 min.", "BoltzTraP2, band interpolation and Boltzmann transport (14 atoms, 5 bands, 654 irreducible k-points): 17 s on 4 vCPUs (AMD EPYC).", "Together these used 48 vCPU-minutes."]}}